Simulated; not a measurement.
{"formula": "BaPd(IO3)4", "space_group": "P1", "property": "the band gap in LAK, TASK, mTASK or HLE17, semilocal stand-ins for a hybrid", "method": {"name": "a meta-GGA made for gaps, starting from the crystal as relaxed in r²SCAN", "program": "VASP 6.6.1", "settings": {"functional": "LAK"}, "run_in": "LAK", "in_general": "Each meta-GGA is self-consistent on the ground state's structure and magnetic order, without spin–orbit coupling. Against measured gaps, our mean signed errors for s–p semiconductors and for insulators over 4.5 eV were: TASK +0.1 and −0.5 eV, mTASK +0.4 and +0.5, LAK −0.2 and −2.4, HLE17 −0.3 and −1.7, and r²SCAN −0.6 and −2.5. All were low for oxides with empty d shells, and TASK averaged −0.7 in oxides and fluorides. VASP gives the levels, and our own scripts find the band edges. Any check in GPAW calls Libxc through a wrapper of our own for LAK and HLE17, and makes some of its PAW files afresh."}, "values": {"band_gap_in_LAK_in_eV": 2.53, "excess_of_the_least_direct_gap_over_the_band_gap_in_LAK_in_eV": 0.05}, "structure": {"cell": {"a": 5.835, "b": 7.374, "c": 8.109, "alpha": 105.35, "beta": 94.36, "gamma": 112.66}, "sites": [["Ba", "1a", 0.0008, 0.0003, 0.0003], ["Pd", "1a", 0.2191, 0.9977, 0.4747], ["I", "1a", 0.3011, 0.6928, 0.6898], ["I", "1a", 0.3075, 0.6432, 0.1739], ["I", "1a", 0.6111, 0.3441, 0.848], ["I", "1a", 0.6823, 0.308, 0.3425], ["O", "1a", 0.0326, 0.3955, 0.0943], ["O", "1a", 0.0801, 0.7809, 0.5928], ["O", "1a", 0.111, 0.7894, 0.2356], ["O", "1a", 0.1692, 0.697, 0.8862], ["O", "1a", 0.2919, 0.2109, 0.7066], ["O", "1a", 0.3401, 0.2131, 0.3528], ["O", "1a", 0.424, 0.6436, 0.3865], ["O", "1a", 0.483, 0.3109, 0.0417], ["O", "1a", 0.5765, 0.9396, 0.774], ["O", "1a", 0.6306, 0.6018, 0.8781], ["O", "1a", 0.688, 0.0639, 0.2283], ["O", "1a", 0.8121, 0.3393, 0.5637]], "relaxed_in": "r²SCAN", "starting_structure": "a measured one from the Crystallography Open Database"}, "notes_on_the_results": {"notes": ["Band gap in LAK, by VASP, on the structure that r²SCAN gave: 2.53 eV, indirect, from the zone-boundary point k = (0, 0, 0.5) to the zone-boundary point k = (0.5, 0, −0.5). The least direct gap is 2.58 eV, at the zone-boundary point k = (0.5, 0, −0.5). Here k is in the reciprocal axes of the conventional cell.", "Band gap in r²SCAN itself, by our DFT code in the ground state: 2.35 eV, indirect, from the zone-boundary point k = (0, 0, 0.5) to the zone-boundary point k = (0.5, 0, −0.5)."]}, "run_times": {"this_calculation": ["VASP, LAK ground state and band-edge search (18 atoms, 36 k-points): 18 min on 16 vCPUs (AMD EPYC)."]}}